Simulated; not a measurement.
{"material": "amorphous SiO₂/largely crystalline HfO₂ with an oxide layer of 50% In and 50% Li", "family": "dipole layers between amorphous silica and largely crystalline hafnia", "design": {"dopant": "Li", "codopant": "In", "share": 50}, "added_cations_1e14_per_cm2": {"In": 3.63, "Li": 3.63}, "method": "Learned potentials made this structure. NEP89 quenched the two films, and PET-MAD relaxed them, and then, with every mass set to 25 u, melted the middle of the stack at 5000 K, held it at 3200 K for 4.5 ps, cooled it to 1400 K in 9 ps and then to 100 K, and relaxed it. r²SCAN at 500 eV (PAW, Γ point, dipole correction) then relaxed it for up to 12 steps, towards 0.12 eV/Å. Atoms tagged 0 stayed where the potentials put them, and those tagged 2 moved as one body. The undoped stacks' and crystalline oxides' values were calculated beforehand in the DFT code, with the same PAW files. A threshold shift is the vacuum step of a blank, which is the same stack with a layer of HfO₂, less this stack's.", "check_against_measurements": "This method missed its check: for six elements, differences between mean shifts were 0.32 V off, where 0.25 was allowed and predicting no change gives 0.44. That supports a large change's direction, and not its size. The other quantities are unchecked. No measured shift was compared for In. No measured shift was compared for Li.", "limits": "There is no silicon channel, gate metal or fixed charge, and the layer was put at the interface by hand. The potentials have no explicit long-range electrostatics. PET-MAD's energies favour large dipoles more than r²SCAN's do, so it probably exaggerates differences between layers. The slab's free faces can set its gap. The melt's height is fixed by an assumed volume for each oxide, which the added thickness mostly repeats.", "note": "This is one small glass. Its step scatters from glass to glass by 0.6 to 1.2 V, depending on the layer, so only the mean of many is a prediction. A state's shares are as the DFT code divides it among the atoms, and another division would give other shares.", "zero_of_the_shifts": "The blank only adds HfO₂ to HfO₂, which should shift nothing, yet its vacuum step lies 0.26 ± 0.05 V from that of the stack with no layer, for an unknown cause. So the zero of these shifts is unsure by about that much, and those from the blank were mostly more negative than the measured ones.", "threshold_shift_of_all_cells_V": {"mean": -0.662, "standard_error": 0.074, "cells": 127, "mean_from_the_stack_with_no_layer": -0.394}, "r2SCAN": {"vacuum_step_hafnia_less_silica_eV": -0.718, "slab_gap_eV": 3.672, "highest_filled_state_shares": {"O": 0.95, "Si": 0.0, "Hf": 0.05, "In": 0.0, "Li": 0.0}, "lowest_empty_state_shares": {"O": 0.57, "Si": 0.06, "Hf": 0.03, "In": 0.31, "Li": 0.03}, "threshold_shift_V": -1.14, "largest_force_left_eV_per_angstrom": 0.12, "dopants": {"In": {"effective_coordination_number": 4.5, "oxygen_bond_angstrom": 2.094, "share_of_its_oxygens_on_Si": 0.62, "share_of_its_oxygens_on_Hf": 0.44}, "Li": {"effective_coordination_number": 3.44, "oxygen_bond_angstrom": 2.004, "share_of_its_oxygens_on_Si": 0.75, "share_of_its_oxygens_on_Hf": 0.33}}, "Si_O_Si_bridges": 41, "oxygens_on_one_Si": 14, "O_O_bonds": 0}, "structure_from_the_learned_potentials": {"cell_angstrom": [10.5, 10.5, 28.0], "elements": "O O Si O Si O O O O O Si Si O O O O O O O Si O O Si O O O O O Si O O O O Si O Si O Si O O Si O O O Si O O O Si O Si Si Si Si Si O O O O O O O O O Si Si Si Si O Si O Si Hf O O O Hf Hf O O O O O O Hf Hf O O O O O O O O O O O O O O O Hf Hf O O Hf Hf O O Hf Hf O O O Hf O O Hf Hf Hf O Hf O O O O O Hf O O Hf Hf O Hf O O O O Hf Hf O O Hf Hf In O Li O Li O In Li O O O In O Li In O", "tags": "0001001101111000001110110011010100000101011001001011111111001111100000001122122121212221211112212222221121111222212211221121211222112111121211121111111111111111", "positions_angstrom": [[3.497, 2.172, 6.122], [4.709, 10.22, 8.449], [0.591, 2.062, 8.484], [7.37, 2.543, 9.02], [2.102, 1.363, 6.132], [1.678, 7.81, 5.024], [0.948, 2.341, 10.007], [2.874, 5.201, 17.143], [9.574, 1.588, 8.14], [8.658, 0.665, 10.399], [6.91, 3.964, 9.559], [9.407, 5.129, 11.242], [5.638, 3.907, 10.569], [1.025, 2.388, 5.467], [9.637, 4.157, 6.215], [4.038, 8.484, 5.676], [7.383, 0.137, 8.091], [5.687, 0.768, 6.282], [4.827, 8.114, 10.506], [4.288, 4.522, 11.203], [10.258, 5.964, 10.069], [10.448, 8.305, 8.757], [4.619, 1.009, 9.442], [8.139, 4.52, 10.443], [1.365, 6.654, 7.405], [8.922, 6.267, 7.836], [8.212, 7.571, 10.156], [2.315, 7.783, 9.679], [2.509, 8.99, 5.782], [7.846, 1.614, 15.656], [2.26, 10.498, 5.257], [3.153, 1.012, 10.102], [4.19, 7.248, 8.053], [8.236, 1.189, 8.959], [9.948, 6.637, 5.49], [6.011, 10.142, 7.424], [7.526, 5.428, 5.796], [3.836, 7.218, 9.619], [5.747, 3.474, 6.197], [6.737, 1.233, 13.208], [4.978, 2.168, 6.737], [6.417, 7.2, 12.33], [10.461, 4.134, 11.859], [4.911, 2.234, 8.38], [9.001, 5.64, 6.344], [3.71, 7.74, 12.901], [5.216, 6.1, 6.157], [1.629, 1.094, 7.681], [2.258, 2.039, 10.955], [0.963, 3.523, 7.844], [5.034, 8.152, 12.12], [9.42, 7.076, 9.158], [0.592, 8.149, 16.191], [5.377, 0.734, 12.34], [8.005, 7.545, 11.813], [2.994, 3.509, 11.064], [3.771, 5.714, 10.207], [1.594, 1.515, 12.28], [6.573, 4.87, 8.25], [2.074, 9.091, 7.335], [9.827, 1.138, 13.712], [5.629, 0.987, 10.725], [6.862, 3.627, 14.304], [4.101, 1.403, 12.942], [6.613, 2.095, 14.716], [6.244, 4.941, 6.643], [4.938, 7.596, 6.685], [1.471, 7.997, 8.33], [6.199, 8.6, 6.957], [1.042, 6.544, 5.806], [1.518, 5.007, 5.522], [0.704, 3.779, 6.242], [9.823, 9.285, 18.684], [4.528, 5.004, 12.724], [6.356, 6.502, 21.16], [9.856, 3.979, 20.97], [6.585, 3.946, 18.873], [8.106, 5.386, 21.452], [8.102, 9.265, 22.906], [1.074, 10.236, 19.377], [6.356, 3.977, 20.969], [6.119, 2.171, 18.194], [2.855, 6.501, 21.162], [2.018, 4.474, 14.331], [4.605, 5.387, 21.452], [1.104, 0.139, 21.438], [8.109, 6.826, 22.972], [5.196, 1.796, 15.47], [9.855, 1.258, 21.152], [0.787, 9.486, 15.291], [8.169, 8.012, 18.797], [8.792, 6.2, 12.302], [3.208, 10.128, 17.054], [4.603, 9.266, 22.91], [4.606, 6.826, 22.976], [6.441, 5.06, 17.25], [6.353, 9.23, 20.957], [4.604, 4.012, 22.922], [9.856, 6.504, 21.15], [4.603, 1.571, 22.967], [9.856, 9.232, 20.955], [6.356, 7.976, 22.543], [4.731, 6.22, 17.369], [1.198, 6.813, 15.456], [2.855, 9.227, 20.956], [8.077, 6.666, 17.06], [9.913, 4.259, 18.842], [1.119, 5.224, 19.435], [3.444, 2.346, 18.176], [1.104, 5.387, 21.451], [9.856, 7.974, 22.538], [1.106, 4.013, 22.923], [1.105, 1.57, 22.969], [8.129, 5.283, 19.322], [2.855, 7.976, 22.543], [2.854, 1.253, 21.151], [1.168, 8.286, 17.75], [4.59, 1.004, 17.334], [9.855, 2.72, 22.55], [6.355, 2.719, 22.549], [9.743, 0.331, 17.299], [0.148, 0.868, 15.489], [8.104, 4.012, 22.925], [0.939, 3.412, 17.72], [2.854, 3.977, 20.967], [4.606, 10.354, 19.274], [1.834, 1.66, 14.996], [4.604, 0.137, 21.437], [1.1, 6.825, 22.973], [6.355, 1.254, 21.154], [7.85, 1.155, 17.642], [2.72, 4.015, 18.78], [8.105, 1.57, 22.971], [2.798, 9.245, 18.737], [8.485, 2.872, 18.505], [4.643, 6.229, 15.316], [9.757, 5.388, 17.154], [1.104, 9.265, 22.909], [0.973, 4.745, 16.135], [8.105, 0.14, 21.437], [6.355, 10.266, 17.299], [4.65, 4.948, 19.176], [6.258, 8.911, 18.762], [2.855, 2.719, 22.547], [0.69, 2.986, 13.444], [9.511, 8.119, 16.649], [1.256, 4.525, 9.991], [4.272, 7.775, 18.657], [2.53, 0.498, 13.566], [7.842, 6.16, 15.168], [6.216, 5.581, 14.078], [3.594, 2.398, 14.513], [8.509, 8.85, 12.525], [8.114, 10.468, 19.309], [10.21, 3.459, 15.222], [8.602, 0.344, 12.355], [5.495, 9.628, 12.539], [8.481, 4.212, 15.238], [3.022, 6.206, 14.039], [6.256, 7.592, 17.19]]}, "structure_after_r2SCAN": {"cell_angstrom": [10.5, 10.5, 28.0], "elements": "O O Si O Si O O O O O Si Si O O O O O O O Si O O Si O O O O O Si O O O O Si O Si O Si O O Si O O O Si O O O Si O Si Si Si Si Si O O O O O O O O O Si Si Si Si O Si O Si Hf O O O Hf Hf O O O O O O Hf Hf O O O O O O O O O O O O O O O Hf Hf O O Hf Hf O O Hf Hf O O O Hf O O Hf Hf Hf O Hf O O O O O Hf O O Hf Hf O Hf O O O O Hf Hf O O Hf Hf In O Li O Li O In Li O O O In O Li In O", "tags": "0001001101111000001110110011010100000101011001001011111111001111100000001122122121212221211112212222221121111222212211221121211222112111121211121111111111111111", "positions_angstrom": [[3.497, 2.172, 6.122], [4.709, 10.22, 8.449], [0.591, 2.062, 8.484], [7.384, 2.549, 9.004], [2.102, 1.363, 6.132], [1.678, 7.81, 5.024], [0.971, 2.336, 9.999], [2.988, 5.192, 16.988], [9.574, 1.588, 8.14], [8.671, 0.661, 10.39], [6.913, 3.962, 9.552], [9.412, 5.137, 11.212], [5.635, 3.897, 10.538], [1.025, 2.388, 5.467], [9.637, 4.157, 6.215], [4.038, 8.484, 5.676], [7.383, 0.137, 8.091], [5.687, 0.768, 6.282], [4.869, 8.152, 10.459], [4.303, 4.535, 11.182], [10.265, 5.97, 10.046], [10.448, 8.305, 8.757], [4.636, 1.008, 9.428], [8.14, 4.531, 10.426], [1.365, 6.654, 7.405], [8.922, 6.267, 7.836], [8.217, 7.579, 10.136], [2.326, 7.805, 9.676], [2.509, 8.99, 5.782], [7.91, 1.68, 15.53], [2.26, 10.498, 5.257], [3.176, 1.002, 10.079], [4.19, 7.248, 8.053], [8.236, 1.189, 8.959], [9.948, 6.637, 5.49], [6.011, 10.142, 7.424], [7.526, 5.428, 5.796], [3.848, 7.243, 9.621], [5.747, 3.474, 6.197], [6.807, 1.275, 13.12], [4.978, 2.168, 6.737], [6.45, 7.242, 12.295], [10.479, 4.136, 11.797], [4.911, 2.234, 8.38], [9.001, 5.64, 6.344], [3.742, 7.781, 12.818], [5.216, 6.1, 6.157], [1.629, 1.094, 7.681], [2.3, 2.038, 10.928], [0.963, 3.523, 7.844], [5.078, 8.199, 12.074], [9.424, 7.081, 9.148], [0.71, 8.151, 16.057], [5.443, 0.775, 12.279], [8.036, 7.559, 11.792], [3.005, 3.525, 11.02], [3.794, 5.744, 10.209], [1.648, 1.49, 12.244], [6.573, 4.87, 8.25], [2.074, 9.091, 7.335], [9.934, 1.132, 13.663], [5.685, 0.993, 10.664], [6.97, 3.684, 14.128], [4.17, 1.481, 12.841], [6.692, 2.174, 14.594], [6.244, 4.941, 6.643], [4.938, 7.596, 6.685], [1.471, 7.997, 8.33], [6.199, 8.6, 6.957], [1.042, 6.544, 5.806], [1.518, 5.007, 5.522], [0.704, 3.779, 6.242], [9.939, 9.311, 18.526], [4.579, 5.02, 12.688], [6.471, 6.521, 20.988], [9.971, 3.998, 20.799], [6.691, 3.959, 18.706], [8.221, 5.406, 21.281], [8.217, 9.285, 22.734], [1.186, 10.273, 19.197], [6.471, 3.997, 20.797], [6.211, 2.185, 18.05], [2.971, 6.521, 20.99], [2.12, 4.452, 14.21], [4.72, 5.407, 21.28], [1.219, 0.158, 21.266], [8.224, 6.846, 22.801], [5.267, 1.897, 15.335], [9.97, 1.278, 20.98], [0.914, 9.488, 15.164], [8.282, 8.051, 18.658], [8.806, 6.203, 12.276], [3.331, 10.132, 16.87], [4.718, 9.286, 22.738], [4.721, 6.845, 22.804], [6.518, 5.054, 17.079], [6.468, 9.249, 20.785], [4.719, 4.032, 22.75], [9.971, 6.524, 20.979], [4.719, 1.59, 22.795], [9.971, 9.252, 20.783], [6.472, 7.996, 22.371], [4.833, 6.24, 17.24], [1.312, 6.815, 15.318], [2.971, 9.247, 20.784], [8.2, 6.662, 16.988], [10.024, 4.258, 18.681], [1.226, 5.238, 19.266], [3.52, 2.337, 18.045], [1.22, 5.406, 21.279], [9.971, 7.994, 22.366], [1.221, 4.032, 22.751], [1.22, 1.59, 22.797], [8.241, 5.325, 19.117], [2.971, 7.995, 22.371], [2.97, 1.273, 20.979], [1.308, 8.292, 17.602], [4.681, 1.034, 17.172], [9.971, 2.74, 22.378], [6.47, 2.739, 22.377], [9.836, 0.35, 17.153], [0.308, 0.88, 15.411], [8.219, 4.032, 22.753], [1.047, 3.395, 17.588], [2.969, 3.997, 20.795], [4.713, 10.388, 19.102], [1.977, 1.694, 14.92], [4.719, 0.157, 21.265], [1.216, 6.845, 22.801], [6.47, 1.273, 20.982], [7.941, 1.182, 17.492], [2.829, 4.021, 18.634], [8.22, 1.59, 22.799], [2.914, 9.276, 18.57], [8.573, 2.893, 18.365], [4.71, 6.311, 15.207], [9.899, 5.404, 17.012], [1.219, 9.285, 22.737], [1.092, 4.736, 16.011], [8.22, 0.16, 21.265], [6.454, 10.288, 17.131], [4.758, 4.965, 19.025], [6.364, 8.946, 18.6], [2.97, 2.739, 22.375], [0.747, 2.988, 13.357], [9.637, 8.11, 16.527], [1.24, 4.485, 10.034], [4.373, 7.805, 18.504], [2.655, 0.518, 13.52], [7.961, 6.181, 15.076], [6.293, 5.638, 14.033], [3.663, 2.528, 14.38], [8.572, 8.853, 12.499], [8.224, 10.492, 19.146], [10.292, 3.457, 15.128], [8.67, 0.344, 12.35], [5.542, 9.672, 12.498], [8.599, 4.277, 15.052], [3.072, 6.233, 13.948], [6.38, 7.588, 17.081]]}, "run_times": ["melt and quench of 2 cells with the learned potential PET-MAD, 64 runs (160 atoms): 4,083 to 8,524 s each on 4 vCPUs (AMD EPYC).", "r²SCAN relaxation, 127 runs (160 atoms): 105 to 904 s each on 16 vCPUs (AMD EPYC, Intel Xeon).", "HSE06 single point, 4 runs (160 atoms): 442 to 1,433 s each on 16 vCPUs (AMD EPYC, Intel Xeon)."]}